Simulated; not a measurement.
{"formula": "CaIrF6", "space_group": "C2/m", "property": "electric field gradients and quadrupole couplings", "method": {"name": "r²SCAN", "program": "dft", "known_error": "These runs use the DFT code's usual PAW data, as the ground state did."}, "notes": ["The gradients are for atoms at rest. Vzz is the tensor's principal value of largest size. A coupling is the size of eQVzz/h, for the isotope's tabulated quadrupole moment Q (Stone, IAEA, INDC(NDS)-0833, 2021). A site's number counts its element's sites in the structure's order.", "Spin–orbit coupling is left out, which can move the gradients at and beside Ir. In our tests it moved some heavy elements' by next to nothing, and Bi's in Bi₂Se₃ by over half.", "The gradients are those of the magnetic state, whose order, uneven filling of the orbitals or slight distortion can give a site a gradient or an asymmetry that the structure's symmetry forbids. Where it makes a site's atoms differ, the largest is given. An NQR line leaves out the hyperfine field of that order, which would split it.", "The gradient at Ir depends on how its open d shell is filled, which spin–orbit coupling, left out here, can change. In our tests on four salts of Fe with nearly degenerate d orbitals, the splittings were mostly 1.6 to 3 times too large.", "The remaining notes are on the crystal's structure and ground state.", "The magnetic orders were compared without spin–orbit coupling, which is strong on Ir, and can change which is lowest.", "r²SCAN can choose the wrong magnetic order, or give one to a crystal that really has none."], "caution": "The crystal's structure or ground state is in some doubt; see the notes after the results.", "values": {"sites": {"Ca": {"Vzz_1e21_V_per_m2": -1.62, "asymmetry": 0.14, "isotope": "43Ca", "quadrupole_coupling_size_MHz": 1.6, "highest_NQR_line_MHz": 0.343}, "Ir": {"Vzz_1e21_V_per_m2": -46.6, "asymmetry": 0.01, "Vzz_axis": "towards a neighbouring F", "isotope": "191Ir", "quadrupole_coupling_size_MHz": 919, "highest_NQR_line_MHz": 459}, "F1": {"Vzz_1e21_V_per_m2": 18.1, "asymmetry": 0.06}, "F2": {"Vzz_1e21_V_per_m2": 16.7, "asymmetry": 0.39}}}, "structure": {"cell": {"a": 9.845, "b": 5.891, "c": 5.648, "beta": 125.88}, "sites": [["Ca", "2a", 0, 0, 0], ["Ir", "2d", 0, 0.5, 0.5], ["F", "4i", 0.2676, 0, 0.384], ["F", "8j", 0.0586, 0.2692, 0.7855]], "relaxed_in": "r²SCAN", "starting_structure": "a calculated one from the Alexandria database"}, "ground_state": {"method": "r²SCAN", "program": "dft", "energy_above_hull_meV_per_atom": 6, "magnetic_order": "antiferromagnetic"}, "notes_on_the_results": {"notes": ["By Löwdin's projections in the DFT code, Ir's d orbitals hold 6.67 electrons, and dxy + dx²−y² − (dxz + dyz)/2 − dz² is −0.69, with z along the axis of Vzz. These counts move charge from anions to cations, so they compare only between sites with like neighbours, and to about 0.03 electron. A positive imbalance makes Vzz more positive, but uneven p orbitals, which aren't counted, often outweigh it.", "The gradient at Ir is less sure than the known error says.", "The remaining notes are on the crystal's structure and ground state.", "The crystal's relaxation moved far from the starting structure.", "The crystal lies 6 meV per atom above another structure of this formula, one built by analogy with a form of CaRhF₆, in space group R-3.", "Without a U, the gap in r²SCAN of a compound with moments on an open d shell can be several times too narrow.", "We don't give the band gap with spin–orbit coupling, which is in doubt."]}, "run_times": {"this_property": ["r²SCAN single point with electric field gradients (16 atoms, 192 k-points, spin-polarised): 40 s on 16 vCPUs (Intel Xeon).", "r²SCAN single point (16 atoms, 192 k-points, spin-polarised): 83 s on 16 vCPUs (AMD EPYC).", "Together these used 33 vCPU-minutes."]}}